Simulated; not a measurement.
{"formula": "MoIr", "space_group": "P4/mmm", "property": "relaxed structure and formation energy", "method": {"name": "r²SCAN", "program": "dft", "known_error": "On alloys and other crystals with few anions or none in our tests, it missed measured formation enthalpies by 0.05 eV per atom and volumes by 1.5% on average. Its competing phases and elements may have used any of our builds. Put on one zero, their energies agreed within 0.13 meV per atom in nine of ten, but about one magnetic run in fifty ended in another state."}, "notes": ["A learned potential took the relaxation's first steps, and DFT finished it. No distortion of lower symmetry was looked for, except any that an order of spins or orbitals brings, so the crystal may be unstable against one.", "The values with spin–orbit coupling rest on a further run, with no atom moved. All the others leave it out.", "The hull is built from a list of measured and predicted phases of these elements, in the same method. Most of those were relaxed by a learned potential and then loosely by DFT, which in a few left the potential's cell as it was.", "In our tests the cohesive energies of 22 transition metals missed by 0.4 eV per atom on average, and a compound carries its elements' errors in proportion.", "The states at the Fermi level are averaged over about 0.1 eV.", "The formation energy is relative to bcc Mo and fcc Ir."], "structure": {"cell": {"a": 2.751, "c": 3.897}, "sites": [["Mo", "1a", 0, 0, 0], ["Ir", "1d", 0.5, 0.5, 0.5]], "relaxed_in": "r²SCAN", "before_relaxation": {"source": "a calculated one from the Alexandria database", "space_group": "P4/mmm", "cell": {"a": 2.761, "c": 3.943}, "sites": [["Mo", "1a", 0, 0, 0], ["Ir", "1d", 0.5, 0.5, 0.5]]}}, "values": {"formation_energy_eV_per_atom": -0.318, "energy_above_hull_meV_per_atom": 22, "cohesive_energy_eV_per_atom": 6.69, "band_gap_eV": 0.0, "states_at_fermi_level_per_eV_per_atom": 0.45, "unenhanced_sommerfeld_coefficient_mJ_per_K2_per_mol_of_atoms": 1.06, "density_g_per_cm3": 16.22, "volume_Å3_per_atom": 14.75, "magnetic_order": "none", "formation_energy_with_spin_orbit_eV_per_atom": -0.317, "band_gap_with_spin_orbit_eV": 0.0, "states_at_fermi_level_with_spin_orbit_per_eV_per_atom": 0.46, "dimensions_of_bonding": 3, "is_polar": false, "nearest_neighbours_Å": {"Ir–Ir": 2.75, "Mo–Mo": 2.75}, "neighbours": {"Mo": "4 Mo at 2.75 Å and 8 Ir at 2.75 Å [cuboctahedron]", "Ir": "4 Ir at 2.75 Å and 8 Mo at 2.75 Å [cuboctahedron]"}, "lowest_mixture_of_other_formulas": [{"formula": "MoIr2", "space_group": "Pnma", "share_of_atoms": 0.75, "formation_energy_eV_per_atom": -0.361, "structure_is_from": "Alexandria"}, {"formula": "Mo", "share_of_atoms": 0.25}], "energy_above_that_mixture_meV_per_atom": -47}, "measured": ["Measured on MoIr (Pmma): band gap 0 eV (a metal, no gap).", "Measured on MoIr (Pmma): volume 14.64 Å³/atom (diffraction)."], "notes_on_the_results": {"notes": ["The crystal lies 22 meV per atom above another structure of this formula, a measured one (COD 1523679) in space group Pmma. That structure has a formation energy of −0.340 eV per atom and 14.7 Å³ per atom, and is listed with 4 atoms in its primitive cell. On its own mesh of k-points, that structure's gap is zero in r²SCAN.", "No lower state came from starting with parallel or opposed spins."]}, "run_times": {"relaxation_and_ground_state": ["The learned potential PET-MAD, first guess at the structure, which DFT may not use (2 atoms): 12 s on 4 vCPUs (AMD EPYC).", "r²SCAN single point, 11 runs: from 5 s (2 atoms, 294 k-points, spin-polarised) to 13 s (4 atoms, 896 k-points, spin-polarised, light settings) on 4 vCPUs (AMD EPYC), summing to 84 s.", "r²SCAN relaxation, 2 runs (2 atoms): 11 s (2,916 k-points, 5 steps) and 18 s (6,936 k-points, 4 steps) on 4 vCPUs (AMD EPYC).", "r²SCAN single point with band energies (2 atoms, 1,372 k-points, bands at 603 k-points): 8 s on 4 vCPUs (AMD EPYC).", "r²SCAN single point with density of states (2 atoms, 4,608 k-points): 11 s on 4 vCPUs (AMD EPYC).", "r²SCAN+SOC single point with density of states (2 atoms, 4,608 k-points): 12 s on 16 vCPUs (AMD EPYC).", "Together these used 13 vCPU-minutes."]}}